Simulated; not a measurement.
{"formula": "VAu6Zn", "space_group": "P4/mmm", "property": "Bader charges", "method": {"name": "r²SCAN, with Bader's analysis of the density", "program": "our DFT code", "known_error": "In our tests on over 100 crystals, our DFT code's and VASP's mean charges of an element differed by 0.01 e in the median, and by about 0.3 e at most, in perchlorates, where our DFT code's match a calculation with all the electrons."}, "notes": ["Sites are numbered by element in the order of the structure's list, and are given only where an element's atoms differ by 0.05 e or more.", "A Bader charge is not an oxidation state: in a salt it's usually smaller, and in an alloy it also counts how the atoms share the space.", "Our own script averages the atoms' charges, and gives any maximum of the density on a bond between two like atoms of a non-metal or metalloid to those atoms.", "Electrons between the atoms, as in an electride, count as an atom's unless the density has a maximum there.", "The values leave out spin–orbit coupling.", "The remaining notes are on the crystal's structure and ground state.", "r²SCAN can give a metal moments that are too large, or that the real one lacks, and can choose the wrong order."], "structure": {"cell": {"a": 4.096, "c": 8.061}, "sites": [["V", "1a", 0, 0, 0], ["Au", "1c", 0.5, 0.5, 0], ["Au", "1d", 0.5, 0.5, 0.5], ["Au", "4i", 0, 0.5, 0.251], ["Zn", "1b", 0, 0, 0.5]], "relaxed_in": "r²SCAN", "starting_structure": "a calculated one from the Alexandria database"}, "values": {"mean_charges_e": {"V": 1.22, "Au": -0.32, "Zn": 0.69}, "charges_of_unlike_sites_e": {"Au1": -0.38, "Au2": -0.24, "Au3": -0.32}, "mean_basin_volumes_Å3": {"V": 11.0, "Au": 18.7, "Zn": 11.8}}, "ground_state": {"method": "r²SCAN", "program": "our DFT code", "energy_above_hull_meV_per_atom": 75, "magnetic_order": "antiferromagnetic"}, "run_times": {"this_property": ["Our DFT code, r²SCAN single point with Bader charges (16 atoms, 392 k-points, spin-polarised): 67 s on 16 vCPUs (AMD EPYC)."]}}